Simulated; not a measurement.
{"formula": "LiPd2Sn2", "space_group": "P-3m1", "property": "Bader charges", "method": {"name": "r²SCAN, with Bader's analysis of the density", "program": "our DFT code", "known_error": "In our tests on over 100 crystals, our DFT code's and VASP's mean charges of an element differed by 0.01 e in the median, and by about 0.3 e at most, in perchlorates, where our DFT code's match a calculation with all the electrons."}, "notes": ["A Bader charge is not an oxidation state: in a salt it's usually smaller, and in an alloy it also counts how the atoms share the space.", "Our own script averages the atoms' charges, and gives any maximum of the density on a bond between two like atoms of a non-metal or metalloid to those atoms.", "Electrons between the atoms, as in an electride, count as an atom's unless the density has a maximum there.", "The values leave out spin–orbit coupling."], "structure": {"cell": {"a": 4.495, "c": 5.378}, "sites": [["Li", "1a", 0, 0, 0], ["Pd", "2d", "1/3", "2/3", 0.1634], ["Sn", "2d", "1/3", "2/3", 0.6661]], "relaxed_in": "r²SCAN", "starting_structure": "a calculated one from the Open Quantum Materials Database"}, "values": {"mean_charges_e": {"Li": 0.87, "Pd": -0.84, "Sn": 0.41}, "mean_basin_volumes_Å3": {"Li": 3.5, "Pd": 22.6, "Sn": 22.7}}, "ground_state": {"method": "r²SCAN", "program": "our DFT code", "energy_above_hull_meV_per_atom": 0, "magnetic_order": "none"}, "run_times": {"this_property": ["Our DFT code, r²SCAN single point with Bader charges (5 atoms, 972 k-points): 6 s on 4 vCPUs (AMD EPYC)."]}}